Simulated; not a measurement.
{"formula": "Na4Ru(NO2)6·H2O", "space_group": "C2/c", "property": "spin–orbit splittings at the band edges", "method": {"name": "r²SCAN with spin–orbit coupling", "program": "dft", "known_error": "In our tests on 11 semiconductors with no atom heavier than tellurium, r²SCAN's split-off energies were typically 5% under the measured ones (in Carrier and Wei, arXiv:cond-mat/0403409), while its gaps are usually too narrow, and its spin splittings have had only one test against measurement (Sakano et al., arXiv:1205.3005)."}, "notes": ["The bands, and so the gap, were made self-consistent with spin–orbit coupling, with no atom moved.", "The crystal has an inversion, which with time reversal keeps every level twofold, so no band's spins are split.", "Coordinates of k are in the reciprocal axes of the conventional cell.", "The remaining notes are on the crystal's structure and ground state.", "The gap in r²SCAN is typically 20 to 30% too narrow, by our tests."], "values": {"r²SCAN_gap_without_the_coupling_eV": 2.59, "r²SCAN_gap_with_the_coupling_eV": 2.56, "valence_top_at": "zone-boundary point k = (0, 1, 0)", "conduction_bottom_at": "zone-boundary point k = (0, 1, 0)", "valence_spin_splitting_meV": 0, "valence_spin_splitting_coefficient_α_eV_Å": 0, "conduction_spin_splitting_meV": 0, "conduction_spin_splitting_coefficient_α_eV_Å": 0}, "structure": {"cell": {"a": 7.886, "b": 12.771, "c": 12.166, "beta": 94.75}, "sites": [["Na", "8f", 0.1522, 0.1266, 0.378], ["Na", "8f", 0.2421, 0.4158, 0.3047], ["Ru", "4c", 0.25, 0.25, 0], ["N", "8f", 0.0225, 0.3252, 0.0171], ["N", "8f", 0.112, 0.1259, 0.9332], ["N", "8f", 0.2338, 0.191, 0.1563], ["H", "8f", 0.0082, 0.4393, 0.6869], ["O", "4e", 0, 0.5147, 0.25], ["O", "8f", 0.0426, 0.1165, 0.5539], ["O", "8f", 0.0466, 0.3848, 0.5541], ["O", "8f", 0.0562, 0.3079, 0.3996], ["O", "8f", 0.1557, 0.107, 0.1712], ["O", "8f", 0.1782, 0.0593, 0.8754], ["O", "8f", 0.2053, 0.2626, 0.7598]], "relaxed_in": "r²SCAN", "starting_structure": "a measured one from the Crystallography Open Database"}, "ground_state": {"method": "r²SCAN", "program": "dft", "energy_above_hull_meV_per_atom": 100, "magnetic_order": "none"}, "notes_on_the_results": {"notes": ["Without the coupling, the valence edge at the zone-boundary point k = (0, 1, 0) has three levels within 116 meV. With it, the second pair of levels there lies 60 meV lower than the first, and the third 164 meV lower. The closest fit to one threefold level has a split-off energy of 110 meV. That doesn't count as a value, since without the coupling another level lies only 62 meV beyond them, and may be among those pairs.", "Without the coupling, the conduction edge isn't a threefold level that lies clear of the other bands, so it gets no split-off energy."]}, "run_times": {"this_property": ["r²SCAN+SOC single point with band energies (52 atoms, 18 k-points, with a search for the band edges over many further k-points): 34 s on 16 vCPUs (AMD EPYC)."]}}